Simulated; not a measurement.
{"formula": "MnZrS3", "space_group": "P2_1/m", "property": "electric field gradients and quadrupole couplings", "method": {"name": "r²SCAN", "program": "dft", "known_error": "In our tests on 74 crystals, none a known magnet or with a U, 83 quadrupole couplings lay typically 10% from the measured ones, but small ones can be far off, and in four salts with nearly degenerate d orbitals Fe's Mössbauer splittings were mostly 1.6 to 3 times too large."}, "notes": ["The gradients are for atoms at rest. Vzz is the tensor's principal value of largest size. A coupling is the size of eQVzz/h, for the isotope's tabulated quadrupole moment Q (Stone, IAEA, INDC(NDS)-0833, 2021). A site's number counts its element's sites in the structure's order.", "The gradients are those of the magnetic state, whose order, uneven filling of the orbitals or slight distortion can give a site a gradient or an asymmetry that the structure's symmetry forbids. Where it makes a site's atoms differ, the largest is given. An NQR line leaves out the hyperfine field of that order, which would split it.", "The remaining notes are on the crystal's structure and ground state.", "r²SCAN can choose the wrong magnetic order, or give one to a crystal that really has none."], "caution": "The crystal's structure or ground state is in some doubt; see the notes after the results.", "values": {"sites": {"Mn": {"Vzz_1e21_V_per_m2": -1.66, "asymmetry": 0.44, "Vzz_axis": "towards a neighbouring S", "isotope": "55Mn", "quadrupole_coupling_size_MHz": 13.3, "highest_NQR_line_MHz": 3.84}, "Zr": {"Vzz_1e21_V_per_m2": 5.15, "asymmetry": 0.54, "isotope": "91Zr", "quadrupole_coupling_size_MHz": 21.9, "highest_NQR_line_MHz": 6.25}, "S1": {"Vzz_1e21_V_per_m2": -4.07, "asymmetry": 0.28, "isotope": "33S", "quadrupole_coupling_size_MHz": 6.83, "highest_NQR_line_MHz": 3.46}, "S2": {"Vzz_1e21_V_per_m2": 2.89, "asymmetry": 0.03, "isotope": "33S", "quadrupole_coupling_size_MHz": 4.85, "highest_NQR_line_MHz": 2.43}, "S3": {"Vzz_1e21_V_per_m2": -2.28, "asymmetry": 0.05, "isotope": "33S", "quadrupole_coupling_size_MHz": 3.82, "highest_NQR_line_MHz": 1.91}}}, "structure": {"cell": {"a": 7.196, "b": 3.608, "c": 7.27, "beta": 95.43}, "sites": [["Mn", "2e", 0.1321, 0.25, 0.1737], ["Zr", "2e", 0.6193, 0.25, 0.2649], ["S", "2e", 0.1161, 0.25, 0.8229], ["S", "2e", 0.32, 0.25, 0.4756], ["S", "2e", 0.6209, 0.25, 0.8861]], "relaxed_in": "r²SCAN", "starting_structure": "a calculated one from the Alexandria database"}, "ground_state": {"method": "r²SCAN", "program": "dft", "energy_above_hull_meV_per_atom": 63, "magnetic_order": "antiferromagnetic"}, "notes_on_the_results": {"notes": ["By Löwdin's projections, Mn's d orbitals hold 5.37 electrons, and dxy + dx²−y² − (dxz + dyz)/2 − dz² is −0.01, with z along the axis of Vzz. These counts move charge from anions to cations, so they compare only between sites with like neighbours, and to about 0.03 electron. A positive imbalance makes Vzz more positive, but uneven p orbitals, which aren't counted, often outweigh it.", "The remaining notes are on the crystal's structure and ground state.", "Without a U, the gap in r²SCAN of a compound with moments on an open d shell can be several times too narrow."]}, "run_times": {"this_property": ["r²SCAN single point with electric field gradients (20 atoms, 96 k-points, spin-polarised): 32 s on 16 vCPUs (AMD EPYC).", "r²SCAN single point (20 atoms, 96 k-points, spin-polarised): 42 s on 16 vCPUs (AMD EPYC).", "Together these used 20 vCPU-minutes."]}}